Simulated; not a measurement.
{"formula": "CaSc2Se3", "space_group": "Immm", "property": "electric field gradients and quadrupole couplings", "method": {"name": "r²SCAN", "program": "dft", "known_error": "In our tests on 74 crystals, 83 quadrupole couplings of various elements lay typically 10% from the measured ones, and within 25% four times in five, though small ones can be far off."}, "notes": ["The gradients are for atoms at rest. Vzz is the tensor's principal value of largest size. A coupling is the size of eQVzz/h, for the isotope's tabulated quadrupole moment Q (Stone, IAEA, INDC(NDS)-0833, 2021). A site's number counts its element's sites in the structure's order."], "caution": "Some of these results are doubtful; see the notes after them.", "structure": {"cell": {"a": 3.943, "b": 5.621, "c": 11.869}, "sites": [["Ca", "2a", 0, 0, 0], ["Sc", "4i", 0, 0, 0.3393], ["Se", "2d", 0.5, 0, 0.5], ["Se", "4j", 0.5, 0, 0.1765]], "relaxed_in": "r²SCAN", "starting_structure": "a calculated one from the Alexandria database"}, "values": {"sites": {"Ca": {"Vzz_1e21_V_per_m2": -1.02, "asymmetry": 0.25, "isotope": "43Ca", "quadrupole_coupling_size_MHz": 1.0, "highest_NQR_line_MHz": 0.214}, "Sc": {"Vzz_1e21_V_per_m2": 1.21, "asymmetry": 0.19, "Vzz_axis": "along b (towards a neighbouring Se)", "isotope": "45Sc", "quadrupole_coupling_size_MHz": 6.42, "highest_NQR_line_MHz": 1.37}, "Se1": {"Vzz_1e21_V_per_m2": -5.38, "asymmetry": 0.28}, "Se2": {"Vzz_1e21_V_per_m2": 3.65, "asymmetry": 0.13}}}, "ground_state": {"method": "r²SCAN", "program": "dft", "energy_above_hull_meV_per_atom": 67, "magnetic_order": "none"}, "notes_on_the_results": {"notes": ["At Ca, Se1 and Se2, a coarser mesh of k-points may change the gradient by up to a quarter, or by 0.04 × 10²¹ V/m² where it is small."]}, "run_times": {"this_property": ["r²SCAN single point with electric field gradients, 2 runs (6 atoms): 9 s (1,536 k-points) and 15 s (3,000 k-points) on 16 vCPUs (AMD EPYC)."]}}